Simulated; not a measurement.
{"formula": "LiSr2TaN3F", "space_group": "Pbca", "property": "relaxed structure and formation energy", "method": {"name": "r²SCAN", "program": "dft", "known_error": "On compounds other than oxides and halides in our tests, it missed measured formation enthalpies by 0.06 eV per atom and volumes by 1.6% on average. Its competing phases and elements may have used any of our builds. Put on one zero, their energies agreed within 0.13 meV per atom in nine of ten, but about one magnetic run in fifty ended in another state."}, "notes": ["A learned potential took the relaxation's first steps, and DFT finished it. No distortion of lower symmetry was looked for, except any that an order of spins or orbitals brings, so the crystal may be unstable against one.", "The values with spin–orbit coupling rest on a further run, with no atom moved. All the others leave it out.", "The hull is built from a list of measured and predicted phases of these elements, in the same method. Most of those were relaxed by a learned potential and then loosely by DFT, which in a few left the potential's cell as it was.", "In our tests the cohesive energies of 22 transition metals missed by 0.4 eV per atom on average, and a compound carries its elements' errors in proportion.", "A label such as Sr1 counts that element's sites, in the structure's order.", "Our list of phases has no other structure of this formula, so none was compared.", "The gap in r²SCAN is typically 20 to 30% too narrow, by our tests."], "values": {"formation_energy_eV_per_atom": -1.837, "energy_above_hull_meV_per_atom": 0, "cohesive_energy_eV_per_atom": 5.38, "band_gap_eV": 3.4, "gap_is_direct": false, "least_direct_gap_eV": 3.42, "density_g_per_cm3": 5.87, "volume_Å3_per_atom": 14.99, "magnetic_order": "none", "formation_energy_with_spin_orbit_eV_per_atom": -1.836, "band_gap_with_spin_orbit_eV": 3.38, "least_direct_gap_with_spin_orbit_eV": 3.38, "dimensions_of_bonding": 3, "is_polar": false, "nearest_neighbours_Å": {"Li–F": 1.9, "Ta–N": 1.91, "Sr–F": 2.53, "Sr–N": 2.6}, "neighbours": {"Li": "2 F at 1.90 and 1.96 Å and 2 N at 2.05 and 2.12 Å [LiF₂N₂ tetrahedron, angles 94 to 120°]", "Sr1": "2 F at 2.53 and 2.61 Å, 5 N (4 at 2.60 to 2.70 and 1 at 3.14 Å) and 1 Li at 2.92 Å [distorted SrF₂N₅ pentagonal bipyramid]", "Sr2": "6 N at 2.67 to 3.02 Å and 2 F at 2.83 and 2.84 Å", "Ta": "4 N at 1.91 to 2.01 Å [TaN₄ tetrahedron, angles 106 to 122°]", "N1": "2 Ta at 1.98 and 2.01 Å, 1 Li at 2.12 Å and 2 Sr at 2.60 and 2.87 Å", "N2": "1 Ta at 1.91 Å and 5 Sr at 2.70 to 3.02 Å", "N3": "1 Ta at 1.92 Å, 1 Li at 2.05 Å and 4 Sr (3 at 2.61 to 2.67 and 1 at 3.14 Å)", "F": "2 Li at 1.90 and 1.96 Å (120° apart) and 4 Sr at 2.53 to 2.84 Å"}, "shortest_distances_of_other_pairs_Å": {"Li–Ta": 3.22, "Sr–Ta": 3.33, "Li–Li": 3.35, "Ta–Ta": 3.47, "Sr–Sr": 3.53}, "lowest_mixture_of_other_formulas": [{"formula": "Sr2TaN3", "space_group": "C2/c", "share_of_atoms": 0.562, "formation_energy_eV_per_atom": -1.357, "structure_is_from": "the Materials Project"}, {"formula": "Li4TaN3", "space_group": "Ibca", "share_of_atoms": 0.25, "formation_energy_eV_per_atom": -1.053, "structure_is_from": "the Materials Project"}, {"formula": "SrF2", "space_group": "Fm-3m", "share_of_atoms": 0.188, "formation_energy_eV_per_atom": -4.24, "structure_is_from": "the Materials Project"}], "energy_above_that_mixture_meV_per_atom": -15}, "structure": {"cell": {"a": 5.626, "b": 15.869, "c": 10.747}, "sites": [["Li", "8c", 0.2064, 0.0219, 0.1657], ["Sr", "8c", 0.2047, 0.0854, 0.4497], ["Sr", "8c", 0.2184, 0.2149, 0.1311], ["Ta", "8c", 0.1642, 0.1339, 0.8447], ["N", "8c", 0.1778, 0.611, 0.6805], ["N", "8c", 0.1906, 0.249, 0.3818], ["N", "8c", 0.2488, 0.5754, 0.994], ["F", "8c", 0.0431, 0.5825, 0.2552]], "relaxed_in": "r²SCAN", "before_relaxation": {"source": "a calculated one from the Materials Project", "space_group": "Pbca", "cell": {"a": 5.612, "b": 15.879, "c": 10.78}, "sites": [["Li", "8c", 0.2107, 0.0214, 0.166], ["Sr", "8c", 0.2073, 0.0852, 0.4492], ["Sr", "8c", 0.2182, 0.215, 0.131], ["Ta", "8c", 0.1658, 0.134, 0.8449], ["N", "8c", 0.1777, 0.6114, 0.6802], ["N", "8c", 0.1937, 0.2486, 0.3819], ["N", "8c", 0.2489, 0.5754, 0.9945], ["F", "8c", 0.0399, 0.5814, 0.2548]]}}, "notes_on_the_results": {"notes": ["Through its 2 N and 2 F, Li shares a face with 1 Sr, edges with 4 Sr, and corners with 2 Li (Li–F–Li 120°), 3 Sr and 3 Ta. Through its 5 N and 2 F, Sr1 shares faces with 3 Sr, edges with 4 Li, 3 Sr and 1 Ta, and corners with 5 Sr and 4 Ta. Through its 6 N and 2 F, Sr2 shares faces with 1 Li and 5 Sr, edges with 3 Sr and 3 Ta, and corners with 3 Li, 5 Sr and 1 Ta. Through its 4 N, Ta shares edges with 4 Sr, and corners with 3 Li, 5 Sr and 2 Ta (Ta–N–Ta 121°).", "The formation energy is relative to bcc Li, fcc Sr (ferromagnetic in r²SCAN, unlike the real metal; the moments lower that metal by about 8 meV per Sr atom), bcc Ta, N₂ molecules and F₂ molecules.", "The relaxed crystal is itself among the listed phases, one from the Materials Project, and the Materials Project or the COD lists a sample in its space group.", "No moments survive from a start with parallel spins.", "The band gap is indirect, from Γ to a point near k = (0.11, 0, 0.36). At their nearest, the two edges' k-points lie 0.24 Å⁻¹ apart. The least direct gap lies at Γ. Here k is in the reciprocal axes of the conventional cell."]}, "run_times": {"relaxation_and_ground_state": ["The learned potential PET-MAD, first guess at the structure, which DFT may not use (64 atoms): 19 s on 4 vCPUs (AMD EPYC).", "r²SCAN single point, 2 runs (64 atoms): 35 s (48 k-points) and 41 s (12 k-points, spin-polarised) on 16 vCPUs (AMD EPYC).", "r²SCAN single point (64 atoms, 6 k-points): 43 s on 4 vCPUs (Intel Xeon Platinum 8488C).", "r²SCAN relaxation (64 atoms, 12 k-points, 6 steps): 21 s on 16 vCPUs (AMD EPYC).", "r²SCAN single point with band energies, 3 runs (64 atoms, 12 k-points): from 3 s (bands at 15 k-points) to 4 s (bands at 40 k-points) on one H100 GPU, summing to 11 s.", "r²SCAN single point with band energies (64 atoms, 12 k-points, bands at 10 k-points): 82 s on 4 vCPUs (Intel Xeon Platinum 8259CL).", "r²SCAN+SOC single point with band energies (64 atoms, 6 k-points, bands at 15 k-points): 6 s on one H100 GPU.", "Together these used 35 vCPU-minutes and 17 s of an H100."]}}